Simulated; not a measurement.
{"formula": "NiB", "space_group": "I4_1/amd", "property": "relaxed structure and formation energy", "method": {"name": "r²SCAN", "program": "dft", "known_error": "On alloys and other crystals with few anions or none in our tests, it missed measured formation enthalpies by 0.05 eV per atom and volumes by 1.5% on average. Its competing phases and elements may have used one too. Put on one zero, their energies agreed within 0.13 meV per atom in nine of ten, but about one magnetic run in fifty ended in another state."}, "notes": ["A learned potential took the relaxation's first steps, and DFT finished it. No distortion of lower symmetry was looked for, except any that an order of spins or orbitals brings, so the crystal may be unstable against one.", "The hull is built from a list of measured and predicted phases of these elements, in the same method. Most of those were relaxed by a learned potential and then loosely by DFT, which in a few left the potential's cell as it was.", "In our tests the cohesive energies of 22 transition metals missed by 0.4 eV per atom on average, and a compound carries its elements' errors in proportion.", "The states at the Fermi level are averaged over about 0.1 eV.", "The formation energy is relative to ferromagnetic fcc Ni and α-rhombohedral B."], "values": {"formation_energy_eV_per_atom": -0.227, "energy_above_hull_meV_per_atom": 20, "cohesive_energy_eV_per_atom": 5.65, "band_gap_eV": 0.0, "states_at_fermi_level_per_eV_per_atom": 0.62, "unenhanced_sommerfeld_coefficient_mJ_per_K2_per_mol_of_atoms": 1.46, "density_g_per_cm3": 7.3, "volume_Å3_per_atom": 7.91, "magnetic_order": "none", "dimensions_of_bonding": 3, "is_polar": false, "nearest_neighbours_Å": {"B–B": 1.78, "Ni–B": 2.08}, "neighbours": {"Ni": "7 B (1 at 2.08 and 6 at 2.16 Å) and 6 Ni (4 at 2.56 and 2 at 2.61 Å)", "B": "2 B at 1.78 Å (111° apart) and 7 Ni (1 at 2.08 and 6 at 2.16 Å)"}, "lowest_mixture_of_other_formulas": [{"formula": "Ni4B3", "space_group": "Pnma", "share_of_atoms": 0.875, "formation_energy_eV_per_atom": -0.283, "structure_is_from": "the Materials Project"}, {"formula": "B", "share_of_atoms": 0.125}], "energy_above_that_mixture_meV_per_atom": 20}, "measured": ["Measured on NiB (Cmcm): band gap 0 eV (metallic, no gap).", "Measured on NiB (orthorhombic, Cmcm): density 7.17 g/cm³ (theoretical density).", "Measured on NiB (orthorhombic, Cmcm): density 7.17 g/cm³ (theoretical density from lattice).", "Measured on NiB (CrB type, Cmcm): density 7.13 g/cm³.", "Measured on NiB (orthorhombic, Cmcm): formation enthalpy -46.4 kJ/mol, or -0.24 eV/atom (298 K).", "Measured on NiB (orthorhombic, Cmcm): formation enthalpy -46.4 kJ/mol (298 K).", "Measured on NiB (Cmcm): formation enthalpy -46 kJ/mol, or -0.2384 eV/atom (quoted from thermochemical reference data).", "Measured on NiB (Cmcm): volume 8.02 Å³/atom (diffraction)."], "structure": {"origin_choice": 2, "cell": {"a": 2.938, "c": 14.663}, "sites": [["Ni", "8e", 0, 0.25, 0.0737], ["B", "8e", 0, 0.25, 0.2157]], "relaxed_in": "r²SCAN", "before_relaxation": {"source": "a guess, made by putting other elements into another crystal's structure, and relaxing or resizing it with learned potentials", "space_group": "I4_1/amd", "origin_choice": 2, "cell": {"a": 2.927, "c": 14.699}, "sites": [["Ni", "8e", 0, 0.25, 0.0735], ["B", "8e", 0, 0.25, 0.2159]]}}, "notes_on_the_results": {"notes": ["Another structure of this formula, a measured one (COD 9008947) in space group Cmcm, lies 18 meV per atom below the crystal. That structure has a formation energy of −0.245 eV per atom and 7.9 Å³ per atom, and is listed with 4 atoms in its primitive cell. On its own mesh of k-points, that structure's gap is zero in r²SCAN.", "The relaxed crystal is itself among the listed phases, one built by analogy with a form of FeB.", "No lower state came from starting with parallel or opposed spins. The relaxation ended with a net 0.19 μB in its cell of 8 atoms, which counts as only a trace, so the final run had no spin."]}, "run_times": {"relaxation_and_ground_state": ["The learned potential PET-OMat, first guess at the structure, which DFT may not use (8 atoms): 9 s on 4 vCPUs (Intel Xeon).", "r²SCAN single point, 9 runs (8 atoms): from 5 s (576 k-points, light settings) to 12 s (576 k-points, spin-polarised, light settings) on 4 vCPUs (AMD EPYC), summing to 81 s.", "r²SCAN single point, 2 runs (16 atoms, 288 k-points, spin-polarised, light settings): 10 to 12 s each on 16 vCPUs (AMD EPYC).", "r²SCAN relaxation (8 atoms, 675 k-points, spin-polarised, 5 steps): 10 s on 16 vCPUs (AMD EPYC).", "r²SCAN single point with band energies (8 atoms, 675 k-points, bands at 312 k-points): 12 s on 4 vCPUs (AMD EPYC).", "Together these used 15 vCPU-minutes."]}}